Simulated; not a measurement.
{"formula": "Nb2FeAu", "space_group": "P4/mmm", "property": "Mössbauer parameters", "of": {"nucleus": "197Au"}, "method": {"name": "r²SCAN", "program": "dft", "known_error": "Those of linear gold(I) were 11 to 38% too small, and those of square-planar gold(III) up to 1.9 mm/s off, most of all where the measured one is near zero. These runs use the DFT code's usual PAW data, as the ground state did."}, "notes": ["The hyperfine field rests on the calculated magnetic order, leaves out its orbital and dipolar parts, which can be as large, and isn't given as a value. It has hardly been tested at this nucleus, and may be several times off.", "Spin–orbit coupling is left out, which can move the gradients at and beside Au. In our tests it moved some heavy elements' by next to nothing, and Bi's in Bi₂Se₃ by over half.", "The gradients are those of the magnetic state, whose order, uneven filling of the orbitals or slight distortion can give a site a gradient or an asymmetry that the structure's symmetry forbids.", "The line was fitted to shifts from −1.47 to +2.45 mm/s, so one outside that range may be further off.", "The remaining notes are on the crystal's structure and ground state.", "r²SCAN puts the magnetic metals Cr, Fe and Co too low in energy beside many of their compounds, so one that has been made can seem unstable, most of all where that element is among its competing phases.", "r²SCAN can give a metal moments that are too large, or that the real one lacks, and can choose the wrong order."], "caution": "The crystal's structure or ground state is in some doubt; see the notes after the results.", "structure": {"cell": {"a": 2.91, "c": 7.6}, "sites": [["Nb", "2g", 0, 0, 0.218], ["Fe", "1c", 0.5, 0.5, 0], ["Au", "1d", 0.5, 0.5, 0.5]], "relaxed_in": "r²SCAN", "starting_structure": "a calculated one from the Alexandria database"}, "values": {"sites": {"Au": {"isomer_shift_mm_per_s": null, "quadrupole_splitting_mm_per_s": -1.41, "Vzz_1e21_V_per_m2": -13.3, "asymmetry": 0.18, "Vzz_axis": "along c", "contact_hyperfine_field_T": null}}}, "ground_state": {"method": "r²SCAN", "program": "dft", "energy_above_hull_meV_per_atom": 112, "magnetic_order": "antiferromagnetic"}, "notes_on_the_results": {"notes": ["The parameters are for atoms at rest. Velocities are for the γ ray of 77.3 keV. The splitting has the sign of eQVzz, for the ground level's tabulated quadrupole moment Q of +547 mb (Stone, IAEA, INDC(NDS)-0833, 2021).", "At Au the isomer shift comes out as +3.77 mm/s.", "At Au the calculation gives a contact hyperfine field of size 32.7 T.", "By Löwdin's projections in the DFT code, Au's d orbitals hold 9.58 electrons, and dxy + dx²−y² − (dxz + dyz)/2 − dz² is +0.03, with z along the axis of Vzz. These counts move charge from anions to cations, so they compare only between sites with like neighbours, and to about 0.03 electron. A positive imbalance makes Vzz more positive, but uneven p orbitals, which aren't counted, often outweigh it.", "The isomer shift is against a source in Pt, from the density at the nucleus by a straight line that is fitted to the measured shifts of 12 sites. It misses those by nearly a fifth of their range, so the shift isn't given as a value.", "The remaining notes are on the crystal's structure and ground state.", "In its magnetic order, a distortion strains the crystal by up to 1.1%, which is averaged out in the structure that is given."]}, "run_times": {"this_property": ["r²SCAN single point with electric field gradients (8 atoms, 3,040 k-points, spin-polarised): 55 s on 16 vCPUs (Intel Xeon).", "r²SCAN single point with electric field gradients on a coarser k-mesh as a check (8 atoms, 1,440 k-points, spin-polarised): 84 s on 16 vCPUs (Intel Xeon).", "r²SCAN single point (8 atoms, 2,048 k-points, spin-polarised): 65 s on 16 vCPUs (AMD EPYC).", "Together these used 54 vCPU-minutes."]}}